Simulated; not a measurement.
{"material": "amorphous Al₆₅B₂₄Ge₁₁ oxide", "family": "silicate glasses and oxynitrides", "design": {"base": "Al", "second": "Ge", "second_percent": 11, "third": "B", "third_percent": 24, "fourth": null, "fourth_percent": 0, "nitrogen": 0}, "nominal_atomic_percent": {"Al": 25.44, "B": 9.39, "Ge": 4.31, "O": 60.86}, "method": "One cell of this glass, which learned potentials quenched from the melt and DFT then relaxed. One cell's values scatter about the glass's. Springs kept the hot anions from pairing. So fast a quench leaves more disorder than a real glass has, and the composition may really crystallise or unmix. VASP then calculated the cells in r²SCAN+rVV10 at one k-point, without spin. A cell counts as relaxed if no force is over 0.15 eV/Å. A learned potential proposes how the ions follow a strain or a field, and directions in which it slides are pinned. That can leave one cell's modulus a fifth too high. The moduli are Voigt's averages, an upper bound. Neighbours are counted within 1.32 times the cation's usual distance to its three nearest anions, and their means are over the cations. The mean bond length averages each kind of bond's median. The formation energy is from the elements' crystals and molecules, whose runs had their own cutoff and k-meshes, with no correction. The electrons' responses are plain r²SCAN's. The spectrum is of independent electrons on a finer mesh, with the empty bands raised by HSE06's shift. Tauc's line is fitted where α is 30,000 to 200,000 per cm, and no gap is given where it ends well below the cells' lowest transitions. The index is at 633 nm, from ε∞ in a finite field, with that spectrum's dispersion.", "check_against_measurements": {"summary": "Against measurements on dense films and bulk glasses of oxides and oxynitrides, this method's mean error, and its root-mean-square error in a change, were: density 1% low and 5% (45 cases); Young's modulus 18% low and 21% (29 cases); index 1% high and 3% (34 cases); dielectric constant κ 3% low and 37% (76 cases); Tauc gap 13% low and 23% (31 cases, and 1 with no value). Over amorphous materials of all sorts, they were 1% high and 2% for 50 bond lengths, and 1% high and 13% for 53 coordination numbers. No formation energy or thermal conductivity was compared.", "properties": {"density": {"bar": "met", "least_change_taken_as_resolved": "12%"}, "Young's modulus": {"bar": "missed, with an error in a change of 21% (23% among films), against a bar of 11% and 64% for predicting no change", "least_change_taken_as_resolved": "26%"}, "refractive index": {"bar": "missed, with an error in a change of 4.1% among films, against a bar of 3.5% and 19% for predicting no change", "least_change_taken_as_resolved": "7%"}, "dielectric constant κ": {"bar": "missed, with an error in a change of 37% (45% among films), against a bar of 15% and 90% for predicting no change", "least_change_taken_as_resolved": "57%"}, "Tauc gap": {"bar": "missed, with an error in a change of 23%, against a bar of 9% and 39% for predicting no change", "least_change_taken_as_resolved": "26%"}, "mean bond length": {"bar": "missed, with an error in a change of 2.7% among films, against a bar of 2% and 22% for predicting no change", "least_change_taken_as_resolved": "4%"}, "mean coordination number": {"bar": "missed, with an error in a change of 13% (15% among films), against a bar of 10% and 69% for predicting no change", "least_change_taken_as_resolved": "17%"}}}, "atoms_in_the_cell": {"Al": 26, "B": 10, "Ge": 4, "O": 62}, "density_g_per_cm3": 3.257, "youngs_modulus_gpa": 143.284, "mean_coordination": 4.45, "mean_bond_length_angstrom": 1.752, "formation_energy_ev_per_atom": -2.863, "static_dielectric_constant": 7.344, "refractive_index": 1.676, "tauc_gap_ev": 5.628, "bulk_modulus_gpa": 113.214, "shear_modulus_gpa": 55.577, "electronic_dielectric_constant": 2.77, "hse06_gap_between_levels_at_gamma_ev": 5.383, "failures": [], "structure_from_the_learned_potential": {"cubic_cell_side_angstrom": 10.22, "positions_angstrom": {"Al": [[1.639, 8.448, 7.487], [4.029, 7.174, 9.077], [0.5, 5.732, 6.158], [6.913, 6.529, 5.447], [1.512, 5.536, 8.972], [3.606, 5.587, 1.23], [8.395, 4.558, 8.087], [0.028, 0.202, 1.21], [2.731, 9.995, 10.143], [6.713, 6.269, 10.163], [3.534, 6.999, 3.501], [1.948, 1.127, 7.632], [3.155, 3.887, 6.741], [3.506, 3.773, 3.292], [5.703, 0.975, 9.562], [3.501, 2.386, 0.172], [0.564, 6.153, 2.864], [8.869, 0.776, 3.592], [7.188, 3.019, 4.337], [7.582, 9.616, 0.646], [0.095, 3.672, 3.694], [9.1, 5.032, 0.804], [0.437, 2.885, 9.506], [4.29, 1.984, 5.233], [6.409, 5.353, 3.106], [6.472, 3.567, 1.025]], "B": [[1.318, 10.088, 5.184], [4.006, 7.199, 6.19], [5.576, 4.203, 8.527], [6.454, 0.093, 7.246], [6.378, 0.422, 5.067], [6.41, 8.18, 8.717], [8.45, 1.714, 0.504], [6.767, 2.524, 6.917], [9.327, 2.237, 7.285], [7.351, 8.216, 3.18]], "Ge": [[0.338, 7.974, 0.212], [5.033, 8.507, 1.337], [2.182, 1.361, 2.971], [9.511, 8.236, 5.064]], "O": [[8.266, 5.594, 9.472], [7.282, 5.438, 1.502], [0.575, 7.532, 6.339], [6.287, 3.526, 2.81], [5.733, 6.996, 8.572], [8.393, 0.725, 1.755], [0.444, 4.571, 9.977], [4.382, 4.184, 7.967], [1.705, 3.065, 3.297], [4.186, 8.464, 2.818], [1.688, 9.857, 8.71], [3.752, 8.55, 10.155], [6.959, 8.435, 1.907], [0.283, 1.644, 7.076], [4.533, 5.503, 3.015], [8.149, 3.1, 0.689], [2.255, 0.201, 4.277], [5.835, 4.683, 9.799], [6.174, 1.382, 7.714], [8.202, 7.543, 5.99], [3.039, 5.872, 9.76], [9.853, 4.67, 2.36], [9.278, 3.06, 8.414], [0.967, 7.29, 8.916], [0.387, 0.876, 2.758], [5.334, 2.421, 0.3], [7.591, 0.959, 9.826], [2.076, 2.517, 9.1], [5.306, 6.863, 6.085], [5.093, 6.751, 0.804], [5.05, 0.382, 5.229], [3.079, 2.089, 6.614], [9.235, 5.162, 6.772], [7.267, 8.094, 9.746], [0.701, 5.126, 4.534], [5.749, 9.976, 0.691], [3.14, 7.148, 5.158], [0.125, 7.586, 3.694], [6.045, 9.386, 8.178], [1.786, 4.989, 7.276], [7.106, 1.096, 4.107], [5.994, 2.732, 5.737], [8.262, 9.045, 3.761], [1.862, 9.85, 6.407], [8.975, 2.609, 4.022], [3.882, 2.012, 3.452], [2.623, 1.131, 1.231], [3.911, 0.88, 9.312], [6.747, 3.771, 7.828], [10.137, 9.969, 5.022], [2.316, 6.302, 2.359], [3.345, 7.586, 7.453], [6.763, 7.108, 3.739], [7.111, 10.041, 6.114], [7.129, 4.902, 4.705], [9.929, 1.607, 0.196], [10.01, 6.675, 1.18], [9.316, 9.197, 0.266], [8.154, 2.258, 6.559], [3.426, 3.839, 1.373], [3.692, 3.944, 5.077], [1.402, 9.173, 0.984]]}}, "structure_relaxed_by_dft": {"cubic_cell_side_angstrom": 10.217, "positions_angstrom": {"Al": [[1.643, 8.444, 7.494], [4.037, 7.165, 9.092], [0.506, 5.738, 6.151], [6.908, 6.518, 5.456], [1.513, 5.536, 8.967], [3.609, 5.583, 1.23], [8.395, 4.562, 8.086], [0.03, 0.206, 1.205], [2.732, 9.992, 10.142], [6.712, 6.266, 10.165], [3.526, 6.995, 3.508], [1.96, 1.126, 7.634], [3.156, 3.887, 6.735], [3.507, 3.771, 3.287], [5.699, 0.97, 9.544], [3.504, 2.389, 0.162], [0.56, 6.152, 2.865], [8.882, 0.771, 3.595], [7.192, 3.017, 4.33], [7.577, 9.622, 0.653], [0.097, 3.672, 3.691], [9.092, 5.03, 0.806], [0.442, 2.887, 9.494], [4.287, 1.982, 5.222], [6.408, 5.351, 3.108], [6.458, 3.565, 1.022]], "B": [[1.32, 10.088, 5.187], [4.001, 7.192, 6.199], [5.571, 4.201, 8.528], [6.447, 0.089, 7.242], [6.376, 0.407, 5.05], [6.418, 8.173, 8.713], [8.447, 1.723, 0.502], [6.762, 2.531, 6.91], [9.329, 2.239, 7.274], [7.347, 8.217, 3.193]], "Ge": [[0.337, 7.973, 0.21], [5.034, 8.512, 1.347], [2.19, 1.36, 2.965], [9.502, 8.239, 5.076]], "O": [[8.258, 5.592, 9.471], [7.282, 5.451, 1.508], [0.574, 7.536, 6.342], [6.286, 3.525, 2.805], [5.739, 6.986, 8.569], [8.392, 0.727, 1.755], [0.437, 4.573, 9.966], [4.376, 4.172, 7.967], [1.704, 3.066, 3.29], [4.177, 8.457, 2.825], [1.68, 9.858, 8.715], [3.753, 8.551, 10.154], [6.946, 8.448, 1.921], [0.295, 1.649, 7.071], [4.536, 5.505, 3.007], [8.141, 3.11, 0.687], [2.263, 0.208, 4.284], [5.83, 4.682, 9.805], [6.17, 1.384, 7.706], [8.191, 7.539, 6.004], [3.035, 5.867, 9.763], [9.847, 4.666, 2.359], [9.274, 3.062, 8.409], [0.967, 7.286, 8.908], [0.391, 0.869, 2.756], [5.333, 2.417, 0.282], [7.592, 0.96, 9.817], [2.083, 2.527, 9.094], [5.303, 6.851, 6.091], [5.086, 6.753, 0.79], [5.046, 0.379, 5.21], [3.083, 2.086, 6.608], [9.243, 5.158, 6.772], [7.258, 8.092, 9.761], [0.699, 5.126, 4.53], [5.748, 9.985, 0.686], [3.131, 7.139, 5.166], [0.105, 7.579, 3.697], [6.049, 9.386, 8.186], [1.791, 4.995, 7.269], [7.114, 1.091, 4.104], [5.989, 2.732, 5.725], [8.258, 9.05, 3.775], [1.861, 9.843, 6.413], [8.978, 2.607, 4.021], [3.89, 2.011, 3.441], [2.632, 1.131, 1.221], [3.906, 0.875, 9.294], [6.746, 3.779, 7.822], [10.132, 9.98, 5.023], [2.314, 6.29, 2.362], [3.347, 7.581, 7.468], [6.764, 7.103, 3.749], [7.099, 10.02, 6.109], [7.133, 4.895, 4.706], [9.934, 1.615, 0.195], [10.006, 6.674, 1.184], [9.31, 9.196, 0.27], [8.151, 2.254, 6.552], [3.436, 3.833, 1.371], [3.685, 3.942, 5.067], [1.403, 9.171, 0.988]]}}, "run_times": ["melt and quench on the learned potential PET-MAD-S 1.6 (with VASP's single points, to correct its pressure), 6 runs (97 to 102 atoms): 7,412 to 10,510 s each on 4 vCPUs (AMD EPYC).", "r²SCAN+rVV10 relaxation in VASP, 6 runs (97 to 102 atoms): 358 to 660 s each on 16 vCPUs (AMD EPYC, Intel Xeon).", "r²SCAN response to a field in VASP, 4 runs (97 to 102 atoms): 810 to 1,835 s each on 16 vCPUs (AMD EPYC, Intel Xeon).", "r²SCAN+rVV10 force constants in VASP, 4 runs (97 to 102 atoms): 798 to 1,101 s each on 16 vCPUs (AMD EPYC).", "r²SCAN+rVV10 elastic constants in VASP, 6 runs (97 to 102 atoms): 1,067 to 1,638 s each on 16 vCPUs (AMD EPYC, Intel Xeon).", "HSE06 levels in VASP, 4 runs (97 to 102 atoms): 117 to 170 s each on 16 vCPUs (AMD EPYC).", "r²SCAN optical spectrum in VASP, 4 runs (97 to 102 atoms): 650 to 994 s each on 16 vCPUs (AMD EPYC, Intel Xeon)."]}